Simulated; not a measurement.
{"formula": "Ba2RhCuZn6", "space_group": "Fm-3m", "property": "relaxed structure and formation energy", "method": {"name": "r²SCAN", "program": "dft", "known_error": "On alloys and other crystals with few anions or none in our tests, it missed measured formation enthalpies by 0.05 eV per atom and volumes by 1.5% on average. Its competing phases and elements may have used any of our builds. Put on one zero, their energies agreed within 0.13 meV per atom in nine of ten, but about one magnetic run in fifty ended in another state."}, "notes": ["A learned potential took the relaxation's first steps, and DFT finished it. No distortion of lower symmetry was looked for, except any that an order of spins or orbitals brings, so the crystal may be unstable against one.", "The hull is built from a list of measured and predicted phases of these elements, in the same method. Most of those were relaxed by a learned potential and then loosely by DFT, which in a few left the potential's cell as it was.", "In our tests the cohesive energies of 22 transition metals missed by 0.4 eV per atom on average, and a compound carries its elements' errors in proportion.", "The states at the Fermi level are averaged over about 0.1 eV.", "The formation energy is relative to bcc Ba, fcc Rh, fcc Cu and hcp Zn.", "Our list of phases has no other structure of this formula, so none was compared."], "structure": {"cell": {"a": 9.623}, "sites": [["Ba", "8c", 0.25, 0.25, 0.25], ["Rh", "4a", 0, 0, 0], ["Cu", "4b", 0.5, 0.5, 0.5], ["Zn", "24e", 0.253, 0, 0]], "relaxed_in": "r²SCAN", "before_relaxation": {"source": "a calculated one from the Alexandria database", "space_group": "Fm-3m", "cell": {"a": 9.759}, "sites": [["Ba", "8c", 0.25, 0.25, 0.25], ["Rh", "4a", 0, 0, 0], ["Cu", "4b", 0.5, 0.5, 0.5], ["Zn", "24e", 0.2527, 0, 0]]}}, "values": {"formation_energy_eV_per_atom": -0.249, "energy_above_hull_meV_per_atom": 56, "cohesive_energy_eV_per_atom": 2.47, "band_gap_eV": 0.0, "states_at_fermi_level_per_eV_per_atom": 0.3, "unenhanced_sommerfeld_coefficient_mJ_per_K2_per_mol_of_atoms": 0.72, "density_g_per_cm3": 6.21, "volume_Å3_per_atom": 22.27, "magnetic_order": "none", "dimensions_of_bonding": 3, "is_polar": false, "nearest_neighbours_Å": {"Cu–Zn": 2.38, "Rh–Zn": 2.43, "Ba–Zn": 3.4}, "neighbours": {"Ba": "12 Zn at 3.40 Å [cuboctahedron]", "Rh": "6 Zn at 2.43 Å [octahedron]", "Cu": "6 Zn at 2.38 Å [octahedron]", "Zn": "1 Cu at 2.38 Å, 1 Rh at 2.43 Å (Cu–Zn–Rh 180°), 8 Zn (4 at 3.36 and 4 at 3.44 Å) and 4 Ba at 3.40 Å"}, "lowest_mixture_of_other_formulas": [{"formula": "BaRhZn3", "space_group": "Imma", "share_of_atoms": 0.5, "formation_energy_eV_per_atom": -0.397, "structure_is_from": "OQMD"}, {"formula": "BaCuZn2", "space_group": "P2_1/m", "share_of_atoms": 0.2, "formation_energy_eV_per_atom": -0.194, "structure_is_from": "Alexandria"}, {"formula": "BaZn5", "space_group": "Cmcm", "share_of_atoms": 0.15, "formation_energy_eV_per_atom": -0.26, "structure_is_from": "the Materials Project"}, {"formula": "BaCu2Zn3", "space_group": "Cmcm", "share_of_atoms": 0.15, "formation_energy_eV_per_atom": -0.19, "structure_is_from": "Alexandria"}], "energy_above_that_mixture_meV_per_atom": 56}, "notes_on_the_results": {"notes": ["No lower state came from starting with parallel spins."]}, "run_times": {"relaxation_and_ground_state": ["The learned potential PET-MAD, first guess at the structure, which DFT may not use (10 atoms): 11 s on 4 vCPUs (AMD EPYC).", "r²SCAN single point, 6 runs (10 atoms): from 7 s (5×5×5 k-mesh, light settings) to 12 s (5×5×5 k-mesh, spin-polarised, light settings) on 4 vCPUs (AMD EPYC), summing to 60 s.", "r²SCAN relaxation (10 atoms, 5×5×5 k-mesh, 4 steps): 11 s on 4 vCPUs (AMD EPYC).", "r²SCAN single point with band energies (10 atoms, 6×6×6 k-mesh, bands at 45 k-points): 20 s on 4 vCPUs (AMD EPYC).", "Together these used 6.8 vCPU-minutes."]}}